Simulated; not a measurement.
{"series": "Au on Bi's site in different crystals", "what_changes": "the host, in order of its band gap", "about": "These values are gathered from the members' own records, and the series may have further members that aren't given here. A pair of members is compared in the methods that have both. The methods disagree on it if two put it in opposite orders, each by more than any stated margin, and it's otherwise too close to tell if one is within that margin. Signs are counted likewise. A percentage is null where the mean size is within the margin. Agreement between methods doesn't show that they're right.", "quantities": [{"quantity": "the donor level, at which it stops being positive, in eV below the conduction-band bottom", "methods_and_checks": ["Each member is one guest atom in a supercell at one k-point, corrected for the cell's size, and usually by a larger cell in r²SCAN, which in narrow gaps has four. With VASP its structures were searched for in PBEsol and relaxed in r²SCAN, with rVV10 where that is named. The hybrids HSE06 and DD-RSH-CAM, in our DFT code, start mainly from those and from each other's, and r²SCAN's levels are set against HSE06's band edges, so the three aren't independent. Spin–orbit coupling is left out. Where an element has several sites, members may be on different ones. A value that isn't settled is left out, and the members' own records have further doubts. On 104 measured levels r²SCAN was 14% of the gap off on average, which passed our mark. It missed on 3d metals on a site and in Ge. On 105 measured levels HSE06 was 13% of the gap off on average, which passed our mark. It missed on 3d metals on a site, on interstitials and in Ge. On 98 measured levels DD-RSH-CAM was 16% of the gap off on average, which passed our mark. It missed on 3d metals on a site, on interstitials, in Ge, on single acceptors, on interstitial hydrogen and on 3d metals. The tests of the method as it's run here weren't blind: the calculation, and our rules for which values count, were refined after results on those cases had been seen, though nothing was fitted to them. In earlier blind tests against measurement, all three passed our mark on hydrogen and missed it on single donors, and r²SCAN passed it on 3d metals and missed it on single acceptors. A level in the gap is never negative, so the tally of signs says nothing here."], "members": [{"member": "BiSbTe3 (P2/m)", "note": "None is counted, though there may be one, in r²SCAN+rVV10. It isn't settled in HSE06 and DD-RSH-CAM."}, {"member": "Bi2Se3 (R-3m)", "note": "It is (+2/0) in r²SCAN+rVV10. It is (+2/−2) in HSE06. It isn't settled in DD-RSH-CAM.", "r²SCAN+rVV10": 0.59, "HSE06": 0.54}, {"member": "SrBi2Ta2O9 (Cmc2_1)", "note": "It is (+3/0) in r²SCAN. It is (+2/0) in HSE06. It isn't settled in DD-RSH-CAM.", "r²SCAN": 2.88, "HSE06": 2.79}]}, {"quantity": "the acceptor level, at which it turns negative, in eV above the valence-band top", "methods_and_checks": ["Each member is one guest atom in a supercell at one k-point, corrected for the cell's size, and usually by a larger cell in r²SCAN, which in narrow gaps has four. With VASP its structures were searched for in PBEsol and relaxed in r²SCAN, with rVV10 where that is named. The hybrids HSE06 and DD-RSH-CAM, in our DFT code, start mainly from those and from each other's, and r²SCAN's levels are set against HSE06's band edges, so the three aren't independent. Spin–orbit coupling is left out. Where an element has several sites, members may be on different ones. A value that isn't settled is left out, and the members' own records have further doubts. On 104 measured levels r²SCAN was 14% of the gap off on average, which passed our mark. It missed on 3d metals on a site and in Ge. On 105 measured levels HSE06 was 13% of the gap off on average, which passed our mark. It missed on 3d metals on a site, on interstitials and in Ge. On 98 measured levels DD-RSH-CAM was 16% of the gap off on average, which passed our mark. It missed on 3d metals on a site, on interstitials, in Ge, on single acceptors, on interstitial hydrogen and on 3d metals. The tests of the method as it's run here weren't blind: the calculation, and our rules for which values count, were refined after results on those cases had been seen, though nothing was fitted to them. In earlier blind tests against measurement, all three passed our mark on hydrogen and missed it on single donors, and r²SCAN passed it on 3d metals and missed it on single acceptors. A level in the gap is never negative, so the tally of signs says nothing here."], "members": [{"member": "BiSbTe3 (P2/m)", "note": "None is counted, though there may be one, in r²SCAN+rVV10. It isn't settled in HSE06 and DD-RSH-CAM."}, {"member": "Bi2Se3 (R-3m)", "note": "It is (0/−2) in r²SCAN+rVV10. It is (+2/−2) in HSE06. It isn't settled in DD-RSH-CAM.", "r²SCAN+rVV10": 0.26, "HSE06": 0.3}, {"member": "SrBi2Ta2O9 (Cmc2_1)", "note": "It is (0/−2) in r²SCAN and HSE06. It isn't settled in DD-RSH-CAM.", "r²SCAN": 2.57, "HSE06": 2.49}]}, {"quantity": "formation energy from the elements at 0 K, with the Fermi level in mid-gap, in eV", "methods_and_checks": ["The guest comes from its element at 0 K, and any atom that it replaces returns to its own, so no compound limits their chemical potentials. The Fermi level is in the middle of HSE06's gap, and each method has its own lowest charge there. The elements have r²SCAN's structures and magnetic orders in each method, but for weak moments and moves worth under 0.05 eV, and any change that r²SCAN found in a larger supercell is added in each. Unless it's noted otherwise, the r²SCAN and rev-vdW-DF2 values are VASP's, shifted by our DFT code's difference from it on single points in r²SCAN. The HSE06 value comes from the same code and supercells as its levels, with no dispersion forces. The rev-vdW-DF2 value comes from single points in VASP on r²SCAN's structures and spins, at each charge within 0.5 eV of the lowest in r²SCAN. HSE06's and rev-vdW-DF2's formation energies haven't been checked against measurements."], "members": [{"member": "BiSbTe3 (P2/m)", "r²SCAN+rVV10": 0.76, "rev-vdW-DF2": 0.83}, {"member": "Bi2Se3 (R-3m)", "r²SCAN+rVV10": 1.82, "HSE06": 1.57, "rev-vdW-DF2": 1.87}, {"member": "Bi2Te3 (R-3m)", "r²SCAN+rVV10": 1.14, "rev-vdW-DF2": 1.22}, {"member": "SrBi2Ta2O9 (Cmc2_1)", "r²SCAN": 3.88, "HSE06": 3.8, "rev-vdW-DF2": 3.91}], "agreement": {"margin": 0.1, "all methods": {"on_each_member's_sign": {"agree": 4, "disagree": 0}, "on_each_pair's_order": {"agree": 4, "disagree": 0}}, "r²SCAN+rVV10 against rev-vdW-DF2": {"on_each_member's_sign": {"agree": 3, "disagree": 0}, "on_each_pair's_order": {"agree": 3, "disagree": 0}, "mean_difference": -0.0667, "mean_absolute_difference_as_percent_of_the_mean_size": 5.1, "mean_absolute_difference_in_changes_between_members_as_percent_of_their_mean_size": 2.9}, "HSE06 against rev-vdW-DF2": {"on_each_member's_sign": {"agree": 2, "disagree": 0}, "on_each_pair's_order": {"agree": 1, "disagree": 0}, "mean_difference": -0.205, "mean_absolute_difference_as_percent_of_the_mean_size": 7.1, "mean_absolute_difference_in_changes_between_members_as_percent_of_their_mean_size": 9.3}}}]}